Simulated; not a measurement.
{"material": "amorphous Si₀.₇Hf₀.₃O₂ on GaN", "family": "amorphous insulators on GaN and silicon carbide", "design": {"channel": "GaN", "host": "Si", "guest": "Hf", "share": 0.3, "nitrogen": 0}, "what": "one cell of amorphous Si₀.₇Hf₀.₃O₂", "formula": "Hf11O74Si26", "method": "Quenched from the melt with the learned potential PET-MAD, which also gave the vibrations, and relaxed with its cell in r²SCAN (our DFT code). The gap with vibrations is from one snapshot, so its difference from the gap at rest is noisy. A gap is at Γ. It passes over one filled level for every 20 anions, and up to as many empty ones that are spread over fewer than ten atoms. The optical permittivity is from r²SCAN in VASP.", "check_against_measurements": {"summary": "Barriers for holes were compared with 18 photoemission values from three groups, mostly of simple oxides on GaN. A change of insulator within one group's values was 0.63 eV off, against 1.03 eV for predicting no change, but among the metal oxides alone it was hardly better than predicting no change. Barriers for electrons failed the same check (1.6 eV off, no better than no change), and oxynitrides, the interface's own dipole and the other properties are unchecked.", "properties": {"barrier for holes": {"bar": "missed, with an error in a change of 0.63 eV, where 0.5 was allowed and predicting no change gives 1.03", "least_change_taken_as_resolved": "0.65 eV"}}, "failed": {"barrier for electrons": "an error in a change of 1.63 eV, against a bar of 0.50 and 1.60 for predicting no change"}}, "caveats": ["The hybrid's gaps of these glasses can miss those of real films by about 2 eV either way. Silica's is 9.9 eV against a measured 8.9 (Afanas'ev and Stesmans, 2000), and MgO's barriers on GaN are 2.3 eV for holes and 0.1 for electrons, against a measured 1.2 and 2.8 (Supardan and colleagues, 2019)."], "caution": "Some of these results are doubtful; see the notes after them.", "quench_ps": 13.8, "partly_crystallised": false, "density_g_cm3": 3.914, "optical_permittivity_zz": 2.563, "gap_ev": {"r2scan": 5.406, "hse06": 6.572, "dielectric_dependent_pbe0": 8.76, "dielectric_dependent_pbe0_with_vibrations": 8.235}, "cations": {"Hf": {"anions_around": 5.364, "median_bond_angstrom": 2.063}, "Si": {"anions_around": 4.0, "median_bond_angstrom": 1.621}}, "largest_force_left_ev_angstrom": 0.02, "structure_from_learned_potential": {"lattice_angstrom": [[11.865, 0.0, 0.0], [0.0, 11.865, 0.0], [0.0, 0.0, 11.865]], "sites_fractional": [["O", 0.6173, 0.6452, 0.8195], ["Hf", 0.7014, 0.5343, 0.3818], ["O", 0.898, 0.8904, 0.2801], ["O", 0.3797, 0.8886, 0.056], ["Hf", 0.878, 0.6992, 0.9406], ["O", 0.6672, 0.4372, 0.9064], ["Hf", 0.377, 0.1035, 0.3406], ["O", 0.5494, 0.8498, 0.8407], ["O", 0.1396, 0.8946, 0.3411], ["Si", 0.2104, 0.1859, 0.6751], ["O", 0.8838, 0.2556, 0.3029], ["O", 0.5977, 0.2546, 0.8052], ["O", 0.4727, 0.1676, 0.21], ["Si", 0.2181, 0.2219, 0.0922], ["O", 0.9712, 0.3466, 0.9865], ["O", 0.5774, 0.2709, 0.0346], ["O", 0.4198, 0.0293, 0.8982], ["Si", 0.7941, 0.1988, 0.2175], ["Hf", 0.1702, 0.7374, 0.3155], ["O", 0.3108, 0.2471, 0.7397], ["O", 0.5948, 0.4479, 0.4735], ["Hf", 0.9381, 0.8414, 0.712], ["Si", 0.9112, 0.5614, 0.6951], ["O", 0.7803, 0.7984, 0.824], ["Si", 0.7602, 0.5862, 0.144], ["O", 0.5212, 0.8127, 0.4614], ["O", 0.0311, 0.7113, 0.2344], ["O", 0.2752, 0.3065, 0.182], ["Hf", 0.0534, 0.9332, 0.9678], ["Si", 0.9651, 0.4625, 0.0624], ["O", 0.6935, 0.883, 0.3436], ["O", 0.6775, 0.2691, 0.2253], ["O", 0.1932, 0.2465, 0.5526], ["O", 0.3011, 0.7407, 0.2125], ["O", 0.3007, 0.4665, 0.3433], ["Si", 0.6797, 0.1575, 0.7559], ["O", 0.2342, 0.5038, 0.8243], ["Si", 0.7964, 0.9685, 0.3289], ["O", 0.0686, 0.8322, 0.6142], ["Si", 0.3237, 0.9825, 0.6081], ["O", 0.6574, 0.5475, 0.2224], ["Si", 0.382, 0.8464, 0.1848], ["Si", 0.3231, 0.9938, 0.9879], ["O", 0.9762, 0.5746, 0.9896], ["O", 0.0859, 0.2284, 0.7292], ["O", 0.0304, 0.5586, 0.7626], ["O", 0.8197, 0.6871, 0.2189], ["Si", 0.3586, 0.3626, 0.2735], ["Si", 0.5576, 0.8882, 0.3526], ["O", 0.1609, 0.455, 0.6196], ["O", 0.2038, 0.1113, 0.293], ["O", 0.6174, 0.4683, 0.6912], ["O", 0.5055, 0.8303, 0.2382], ["Si", 0.1788, 0.9871, 0.2475], ["O", 0.6917, 0.6722, 0.4674], ["O", 0.4063, 0.4316, 0.5898], ["O", 0.813, 0.5497, 0.794], ["O", 0.855, 0.1997, 0.0951], ["O", 0.3437, 0.0565, 0.4986], ["O", 0.8581, 0.4896, 0.3808], ["O", 0.2087, 0.6712, 0.6856], ["O", 0.0761, 0.3745, 0.4288], ["O", 0.9949, 0.1161, 0.947], ["Si", 0.1833, 0.7643, 0.5884], ["O", 0.9208, 0.19, 0.5891], ["O", 0.2106, 0.9444, 0.9275], ["Si", 0.551, 0.2691, 0.1702], ["Si", 0.5912, 0.7277, 0.5407], ["Si", 0.9766, 0.2185, 0.0382], ["O", 0.3637, 0.2765, 0.386], ["O", 0.8437, 0.4732, 0.1333], ["O", 0.6443, 0.7914, 0.6494], ["O", 0.0036, 0.7893, 0.8661], ["O", 0.286, 0.1046, 0.0625], ["O", 0.517, 0.0138, 0.3655], ["Hf", 0.0272, 0.3309, 0.582], ["Si", 0.6758, 0.5241, 0.8021], ["Si", 0.5027, 0.9737, 0.8046], ["Si", 0.5302, 0.4909, 0.5856], ["O", 0.7431, 0.6416, 0.0224], ["O", 0.1787, 0.6907, 0.4729], ["O", 0.5078, 0.6266, 0.5815], ["O", 0.3209, 0.9546, 0.2477], ["O", 0.0165, 0.9756, 0.8013], ["O", 0.8027, 0.1735, 0.8131], ["O", 0.4551, 0.3938, 0.9036], ["O", 0.8956, 0.6864, 0.6473], ["O", 0.222, 0.0514, 0.6762], ["O", 0.6194, 0.0419, 0.7915], ["Si", 0.1602, 0.5507, 0.7226], ["Hf", 0.3046, 0.3609, 0.8582], ["Hf", 0.2774, 0.3901, 0.494], ["Si", 0.8212, 0.0926, 0.5687], ["O", 0.2845, 0.8547, 0.5834], ["O", 0.7691, 0.0673, 0.2407], ["O", 0.9141, 0.4476, 0.6193], ["O", 0.1097, 0.9606, 0.132], ["O", 0.4812, 0.3818, 0.2156], ["O", 0.7047, 0.148, 0.6178], ["Si", 0.6484, 0.7738, 0.7854], ["Hf", 0.9675, 0.3975, 0.305], ["O", 0.9252, 0.8163, 0.0654], ["O", 0.0498, 0.4485, 0.1686], ["Hf", 0.9539, 0.1223, 0.7717], ["O", 0.2183, 0.2907, 0.9747], ["Si", 0.9186, 0.78, 0.2016], ["Si", 0.5765, 0.3349, 0.9148], ["O", 0.0839, 0.2072, 0.1226], ["O", 0.4346, 0.9733, 0.6872], ["O", 0.8223, 0.0344, 0.4474], ["O", 0.8656, 0.999, 0.661]]}, "structure_after_r2scan": {"lattice_angstrom": [[11.703, 0.108, 0.053], [0.108, 11.78, -0.296], [0.053, -0.296, 11.943]], "sites_fractional": [["O", 0.6104, 0.6502, 0.814], ["Hf", 0.6998, 0.5267, 0.3704], ["O", 0.9073, 0.8896, 0.2803], ["O", 0.3921, 0.8918, 0.0505], ["Hf", 0.8762, 0.6955, 0.9367], ["O", 0.6579, 0.4488, 0.9067], ["Hf", 0.3784, 0.1038, 0.3406], ["O", 0.5448, 0.8553, 0.8357], ["O", 0.1489, 0.8897, 0.3372], ["Si", 0.2182, 0.1922, 0.6799], ["O", 0.8873, 0.2452, 0.3104], ["O", 0.5978, 0.259, 0.8138], ["O", 0.474, 0.1682, 0.2078], ["Si", 0.2128, 0.2242, 0.0925], ["O", 0.9589, 0.3377, 0.986], ["O", 0.5881, 0.2791, 0.0416], ["O", 0.4152, 0.0355, 0.8942], ["Si", 0.7931, 0.1926, 0.2259], ["Hf", 0.1819, 0.7309, 0.3085], ["O", 0.3165, 0.2562, 0.7481], ["O", 0.5963, 0.445, 0.4673], ["Hf", 0.9359, 0.8384, 0.7114], ["Si", 0.9067, 0.5605, 0.6933], ["O", 0.7782, 0.7994, 0.8225], ["Si", 0.7495, 0.5976, 0.1379], ["O", 0.5237, 0.8129, 0.4572], ["O", 0.0425, 0.7077, 0.2269], ["O", 0.2706, 0.3089, 0.1845], ["Hf", 0.0542, 0.9284, 0.9673], ["Si", 0.9472, 0.4591, 0.0604], ["O", 0.6997, 0.8765, 0.3444], ["O", 0.6775, 0.2707, 0.2369], ["O", 0.2027, 0.2474, 0.5587], ["O", 0.3086, 0.7404, 0.1984], ["O", 0.2948, 0.472, 0.347], ["Si", 0.6829, 0.1599, 0.7628], ["O", 0.2303, 0.5137, 0.83], ["Si", 0.8, 0.9649, 0.331], ["O", 0.0655, 0.8259, 0.6085], ["Si", 0.3277, 0.9821, 0.6045], ["O", 0.6468, 0.5668, 0.2206], ["Si", 0.3898, 0.846, 0.1758], ["Si", 0.3253, 0.9922, 0.9858], ["O", 0.9688, 0.5679, 0.9889], ["O", 0.0897, 0.2333, 0.7341], ["O", 0.024, 0.5663, 0.7656], ["O", 0.8271, 0.6863, 0.2142], ["Si", 0.3555, 0.3649, 0.2763], ["Si", 0.562, 0.8855, 0.3502], ["O", 0.1568, 0.4551, 0.6265], ["O", 0.2012, 0.1109, 0.2989], ["O", 0.6138, 0.4665, 0.6874], ["O", 0.5122, 0.8279, 0.2332], ["Si", 0.1795, 0.9852, 0.2476], ["O", 0.6947, 0.6653, 0.4623], ["O", 0.4045, 0.4369, 0.5865], ["O", 0.8082, 0.5506, 0.7932], ["O", 0.85, 0.1926, 0.1018], ["O", 0.343, 0.0494, 0.4935], ["O", 0.8604, 0.4808, 0.3704], ["O", 0.2076, 0.6711, 0.6821], ["O", 0.0836, 0.3683, 0.4345], ["O", 0.9969, 0.1101, 0.9506], ["Si", 0.1861, 0.7609, 0.5843], ["O", 0.9265, 0.1841, 0.5948], ["O", 0.2141, 0.9349, 0.9277], ["Si", 0.5531, 0.2703, 0.1742], ["Si", 0.5928, 0.7276, 0.5357], ["Si", 0.9705, 0.2147, 0.0422], ["O", 0.3611, 0.2797, 0.3845], ["O", 0.8181, 0.4747, 0.1139], ["O", 0.6461, 0.7924, 0.6459], ["O", 0.0006, 0.7866, 0.8633], ["O", 0.2818, 0.1047, 0.0628], ["O", 0.5222, 0.0145, 0.3627], ["Hf", 0.0304, 0.3244, 0.5857], ["Si", 0.6688, 0.5262, 0.7996], ["Si", 0.503, 0.9799, 0.8003], ["Si", 0.5305, 0.4922, 0.5805], ["O", 0.7352, 0.6597, 0.0218], ["O", 0.1892, 0.6871, 0.4658], ["O", 0.5085, 0.6293, 0.5771], ["O", 0.3252, 0.9564, 0.2414], ["O", 0.0208, 0.9705, 0.8009], ["O", 0.8079, 0.1744, 0.8185], ["O", 0.4475, 0.3945, 0.9253], ["O", 0.8895, 0.6819, 0.643], ["O", 0.2283, 0.0566, 0.6783], ["O", 0.6229, 0.0447, 0.7952], ["Si", 0.1571, 0.5564, 0.7276], ["Hf", 0.2977, 0.3698, 0.8707], ["Hf", 0.2718, 0.3963, 0.495], ["Si", 0.824, 0.09, 0.5739], ["O", 0.2868, 0.8527, 0.5866], ["O", 0.7657, 0.0621, 0.2468], ["O", 0.9125, 0.4424, 0.6187], ["O", 0.1102, 0.9593, 0.1326], ["O", 0.4799, 0.3851, 0.2211], ["O", 0.7064, 0.1497, 0.6252], ["Si", 0.6466, 0.7762, 0.7809], ["Hf", 0.9779, 0.3828, 0.3079], ["O", 0.931, 0.813, 0.0644], ["O", 0.0294, 0.4471, 0.168], ["Hf", 0.9616, 0.1201, 0.7746], ["O", 0.2094, 0.2918, 0.9781], ["Si", 0.9274, 0.7769, 0.1974], ["Si", 0.5752, 0.3419, 0.9251], ["O", 0.0775, 0.2122, 0.1288], ["O", 0.4424, 0.9799, 0.6799], ["O", 0.8247, 0.0322, 0.4507], ["O", 0.8675, 0.9967, 0.6629]]}, "notes_on_the_results": {"known_limit": "Against 12 measured cases on GaN and SiC, ten of this method's conduction edges were within about 0.8 eV, as often high as low. MgO's was about 3 eV too low, and that of an oxide of Al and Ti 1.5 eV too high. So a change in the barrier for electrons between insulators was no better than predicting none. "}, "run_times": ["r²SCAN and HSE06 on the channel's crystal in our DFT code (4 atoms): 11 s on 16 vCPUs (Intel Xeon).", "melt, quench and vibrations of the glass with PET-MAD, 6 runs (111 atoms): 2,100 to 2,562 s each on 4 vCPUs (AMD EPYC).", "r²SCAN relaxation of the glass in our DFT code, 6 runs (111 atoms): 136 to 384 s each on 16 vCPUs (AMD EPYC, Intel Xeon).", "levels of the glass in our DFT code, once with HSE06 and twice with dielectric-dependent PBE0, 6 runs (111 atoms): 381 to 595 s each on 16 vCPUs (AMD EPYC, Intel Xeon).", "melt and quench of the insulator on the channel with PET-MAD, 10 runs (297 atoms): 703 to 1,660 s each on 16 vCPUs (AMD EPYC, Intel Xeon).", "r²SCAN relaxation of the stack in our DFT code, 10 runs (387 atoms): 395 to 1,138 s each on 16 vCPUs (AMD EPYC, Intel Xeon)."]}